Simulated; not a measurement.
{"formula": "Cu2ZnSnSe4", "space_group": "I-4", "property": "a calculation that gave no result", "of": {"calculation": "the study of a defect in DD-RSH-CAM", "settings": {"put": "vacancy", "on": "Se", "light": true}}, "method": {"name": "the study of a defect in DD-RSH-CAM, for the crystal as relaxed in r²SCAN", "program": "dft"}, "notes": ["The remaining notes are on the crystal's structure and ground state.", "r²SCAN puts Cu's and Ag's filled d levels too high, so such a compound's gap is typically 0.6 to 1.1 eV too narrow, and can close."], "structure": {"cell": {"a": 5.699, "c": 11.383}, "sites": [["Cu", "2a", 0, 0, 0], ["Cu", "2c", 0, 0.5, 0.25], ["Zn", "2b", 0, 0, 0.5], ["Sn", "2d", 0, 0.5, 0.75], ["Se", "8g", 0.2332, 0.2591, 0.1201]], "relaxed_in": "r²SCAN", "starting_structure": "a calculated one from the Materials Project"}, "ground_state": {"method": "r²SCAN", "program": "dft", "energy_above_hull_meV_per_atom": 6, "magnetic_order": "none"}, "notes_on_the_results": {"notes": ["In r²SCAN the crystal has almost no gap, so it has no permittivity from which to take a share of exact exchange."]}}